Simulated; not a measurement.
{"material": "amorphous Ge₃₅Sb₂₆Se₃₉", "nominal_atomic_percent": {"Ge": 35.0, "Sb": 26.0, "Se": 39.0}, "how_its_cells_were_made": "A learned potential (a NEP) cooled 6 melts of about 100 atoms (starting temperature 1200 K) at 0.7 K/ps, under 0.3 GPa, and another, PET-MAD, annealed them. VASP, in r²SCAN+rVV10 without spin, then relaxed each glass's atoms and volume at 0 K. The melts were cooled under a load, which was chosen to bring six trial glasses near their measured densities. So fast a quench leaves more disorder than a real glass has, and the composition may really crystallise or unmix.", "cell": "Number 3 of 6. One cell's values scatter about the glass's.", "atoms_in_the_cell": {"Ge": 35, "Sb": 26, "Se": 39}, "structure": {"method": "A learned potential's quench, last relaxed in r²SCAN+rVV10 by our DFT code.", "cubic_cell_side_angstrom": 14.135, "positions_angstrom": {"Ge": [[4.56, 8.88, 3.15], [5.39, 1.97, 9.34], [2.06, 9.38, 3.48], [2.74, 10.55, 1.2], [5.79, 7.48, 0.26], [0.9, 7.87, 7.2], [13.95, 0.14, 12.24], [13.77, 1.58, 5.51], [8.23, 6.07, 2.54], [6.65, 13.7, 3.59], [10.62, 0.64, 7.37], [8.08, 4.62, 13.32], [2.76, 9.43, 13.08], [4.49, 8.78, 6.32], [2.96, 10.58, 5.63], [4.75, 3.08, 6.12], [2.92, 5.88, 9.81], [4.24, 2.08, 2.51], [12.61, 0.5, 0.14], [8.44, 9.7, 13.12], [5.07, 8.79, 12.32], [9.47, 6.1, 11.84], [9.19, 1.62, 9.07], [11.73, 12.41, 0.95], [13.68, 11.63, 5.64], [13.97, 4.55, 0.68], [10.96, 9.06, 5.89], [8.65, 3.99, 8.9], [12.74, 0.75, 8.59], [9.51, 9.08, 9.36], [13.95, 1.76, 1.85], [11.05, 9.41, 12.45], [5.97, 5.41, 3.81], [10.29, 0.87, 11.24], [0.74, 12.12, 12.91]], "Sb": [[8.43, 4.52, 6.25], [13.11, 7.32, 5.34], [0.84, 7.55, 12.69], [6.17, 4.49, 9.87], [13.15, 10.39, 14.05], [13.4, 9.65, 3.57], [5.13, 1.92, 13.08], [8.62, 11.63, 9.37], [4.57, 12.59, 6.67], [11.75, 12.41, 3.65], [13.62, 3.17, 9.23], [1.12, 2.34, 11.53], [0.65, 3.83, 6.65], [9.71, 12.27, 6.75], [5.74, 11.31, 9.07], [8.32, 0.3, 0.47], [5.99, 8.51, 8.45], [10.95, 8.63, 2.2], [9.11, 11.7, 0.96], [11.05, 2.42, 13.3], [13.11, 4.14, 12.28], [1.77, 6.6, 3.76], [9.48, 10.6, 3.71], [11.11, 2.25, 5.28], [7.08, 2.03, 5.26], [5.8, 5.33, 7.12]], "Se": [[2.14, 11.02, 11.39], [5.15, 10.56, 1.56], [8.99, 13.29, 12.29], [3.24, 3.49, 4.36], [10.51, 5.05, 9.98], [5.79, 13.92, 0.25], [0.3, 6.87, 1.11], [11.74, 9.02, 10.17], [11.11, 7.04, 13.28], [10.46, 0.58, 3.37], [8.01, 8.08, 1.16], [3.57, 1.89, 7.82], [0.61, 6.8, 9.31], [4.31, 14.12, 3.83], [6.7, 12.02, 5.36], [0.56, 0.39, 3.63], [6.42, 10.83, 12.14], [1.44, 10.23, 7.51], [12.39, 4.78, 6.68], [2.97, 6.79, 6.26], [3.93, 8.24, 10.05], [4.62, 0.45, 11.0], [12.27, 13.51, 10.56], [7.14, 0.64, 8.3], [2.5, 5.59, 12.25], [4.22, 6.56, 2.2], [10.26, 6.65, 3.8], [5.84, 5.17, 13.66], [7.63, 2.48, 12.29], [6.58, 3.01, 2.84], [9.37, 7.84, 7.35], [9.37, 4.43, 1.16], [6.29, 8.39, 4.75], [0.22, 13.91, 7.12], [1.68, 3.03, 0.98], [12.74, 3.7, 2.58], [8.05, 7.82, 10.97], [11.96, 10.96, 7.37], [2.0, 12.8, 0.72]]}}, "density": {"method": "The volume that VASP's r²SCAN+rVV10 gave after the learned potential's quench.", "known_error": "It was about 4% under the measured density in 32 chalcogenide glasses and films.", "g_per_cm3": 5.17}, "thermal_conductivity": {"method": "Calculated by the harmonic theory of Allen and Feldman, in r²SCAN+rVV10 without spin, by our plane-wave PAW DFT code. That relaxed the cell's atoms again at its volume, to 0.003 eV/Å, and found its force constants by perturbation theory, at 300 eV and Γ. They were interpolated to 4×4×4 wavevectors. The long-ranged forces of the Born charges are left out in this cell, where the filled and empty levels at that k-point, which may be a defect's, lie within 0.5 eV, and the levels there are smeared by 0.05 eV. A mode's diffusivity sums its couplings to the others by the heat flux, and we gave that sum's delta function a Gaussian's standard deviation of 0.39 meV, which is four spacings of the lower half of the modes. The modes have Bose–Einstein statistics, and the structure is frozen at every temperature. Anharmonicity, the long free paths of sound waves, any electrons' heat and a film's interfaces are left out.", "known_error": "It usually reads low, and it failed its check on changes. For about 35 chalcogenide glasses and films at room temperature, it gave a median of about 0.75 of the measured value, and 0.6 to 1.15 for eight in ten. Most bulk selenides read about 0.7, as did Ge₂Sb₂Te₅, the best-measured film, while one laboratory's films and two Te-rich glasses mostly read high. It followed the changes among bulk Ge–Ga–Se glasses, but among like tellurides it did worse than assuming none. Other temperatures are unchecked, and many such glasses soften or crystallise below 600 K.", "at_300_k_w_per_m_k": 0.161, "along_x_y_and_z_at_300_k_w_per_m_k": [0.139, 0.153, 0.192], "by_temperature_w_per_m_k": {"100 K": 0.148, "150 K": 0.156, "200 K": 0.159, "250 K": 0.161, "300 K": 0.161, "400 K": 0.162, "500 K": 0.163, "600 K": 0.163}}, "run_times": ["r²SCAN+rVV10 relaxation, perturbation theory and Allen–Feldman sums in our DFT code (100 atoms): 840 s on 16 vCPUs (AMD EPYC)."]}